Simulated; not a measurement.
{"formula": "CeO2", "space_group": "Fm-3m", "property": "the elastic constants, and the bulk, shear and Young's moduli", "method": {"name": "small strains, starting from the crystal as relaxed in optB88-vdW", "program": "VASP 6.6.1", "run_in": "optB88-vdW", "as_run": ["VASP strained the relaxed crystal, in optB88-vdW."], "in_general": "The cell is strained slightly along each independent direction, its atoms are relaxed, and the elastic constants are read from the stresses, in the ground state's own method and magnetic order. The moduli are Hill's means for a dense polycrystal at 0 K. They say how a perfect crystal gives at first, and nothing of when it yields or breaks. Our DFT code, VASP or ABINIT gives the forces and stresses, and our own scripts fit the constants to them. Outside our DFT code they also relax the atoms, and they correct VASP's stress for its cutoff."}, "notes": ["VASP strained the relaxed crystal, in optB88-vdW."], "structure": {"cell": {"a": 5.464}, "sites": [["Ce", "4a", 0, 0, 0], ["O", "8c", 0.25, 0.25, 0.25]], "relaxed_in": "optB88-vdW", "starting_structure": "a measured one from the Crystallography Open Database"}, "values": {"bulk_modulus_in_GPa": 178, "shear_modulus_in_GPa": 74, "Young's_modulus_in_GPa": 194}, "notes_on_the_results": {"notes": ["Elastic constants in GPa (atoms relaxed under strains of about 1%): C₁₁ = 333, C₁₂ = 101, C₄₄ = 53.6.", "A polycrystal, by Hill's mean: bulk modulus 178 GPa, shear modulus 73.5 GPa, Young's modulus 194 GPa, Poisson's ratio 0.32."]}, "run_times": {"this_calculation": ["The learned potential PET-OMat, finite-difference Hessian to precondition DFT's relaxation, 2 runs (3 atoms): 8 to 9 s each on 4 vCPUs (AMD EPYC).", "VASP, optB88-vdW relaxation in a fixed cell for the elastic constants, 2 runs (3 atoms, 432 k-points, 2 steps): 61 to 63 s each on 16 vCPUs (AMD EPYC).", "Together these used 34 vCPU-minutes."]}}